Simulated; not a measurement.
{"formula": "Ca2LaZn2Ga2", "space_group": "R-3m", "property": "Bader charges", "method": {"name": "r²SCAN, with Bader's analysis of the density", "program": "our DFT code", "known_error": "In our tests on over 100 crystals, our DFT code's and VASP's mean charges of an element differed by 0.01 e in the median, and by about 0.3 e at most, in perchlorates, where our DFT code's match a calculation with all the electrons."}, "notes": ["A Bader charge is not an oxidation state: in a salt it's usually smaller, and in an alloy it also counts how the atoms share the space.", "Our own script averages the atoms' charges, and gives any maximum of the density on a bond between two like atoms of a non-metal or metalloid to those atoms.", "Electrons between the atoms, as in an electride, count as an atom's unless the density has a maximum there."], "values": {"mean_charges_e": {"Ca": 1.27, "La": 1.42, "Zn": -0.65, "Ga": -1.32}, "mean_basin_volumes_Å3": {"Ca": 20.0, "La": 23.8, "Zn": 24.5, "Ga": 35.2}}, "structure": {"cell": {"a": 4.424, "c": 32.411}, "sites": [["Ca", "6c", 0, 0, 0.1196], ["La", "3a", 0, 0, 0], ["Zn", "6c", 0, 0, 0.3961], ["Ga", "6c", 0, 0, 0.2699]], "relaxed_in": "r²SCAN", "starting_structure": "a calculated one from the Alexandria database"}, "ground_state": {"method": "r²SCAN", "program": "our DFT code", "energy_above_hull_meV_per_atom": 22, "magnetic_order": "none"}, "run_times": {"this_property": ["Our DFT code, r²SCAN single point with Bader charges (7 atoms, 578 k-points): 24 s on 4 vCPUs (AMD EPYC)."]}}